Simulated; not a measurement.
{"formula": "ZrAl2", "space_group": "P6_3/mmc", "property": "electron–phonon coupling and superconductivity", "method": {"name": "Harmonic phonons and their coupling to the electrons by linear response in r²SCAN, without spin–orbit coupling, and then the isotropic Eliashberg equations, with an assumed μ* of 0.13, the conventional value (arXiv:cond-mat/9604124), which we take at the phonons' root mean square energy", "program": "dft", "known_error": "In our tests on 39 superconductors it gave 0.3 to 5.5 times the measured transition temperature, and typically 1.3 times, on 20 its λ was typically 1.5 times the value inferred from experiment, and a few metals that hardly superconduct, or don't, got transitions of up to 12 K."}, "notes": ["The mesh of phonons stands for a supercell 16 Å wide. The electrons' smearing of 0.4 eV, with which the phonons were calculated, can hide a weak charge-density wave. For the sums over the Fermi surface, the phonons and their coupling were interpolated onto a much denser mesh.", "A transition temperature of zero means that none was found down to 0.1 K."], "caution": "Some of these results are doubtful; see the notes after them.", "values": {"electron_phonon_coupling_lambda": 0.14, "lambda_by_the_element_that_moves": {"Zr": 0.08, "Al": 0.06}, "three_lowest_branches_share_of_lambda_percent": 10, "most_strongly_coupled_share_of_the_zone_that_gives_half_of_lambda_percent": 32, "superconducting_temperature_K": 0.0, "superconducting_temperature_at_other_mu_star_K": {"0.10": 0, "0.16": 0}, "superconducting_temperature_anisotropic_K": 0.0, "sommerfeld_coefficient_with_phonon_enhancement_mJ_per_K2_per_mol_of_formula_units": 2.9, "states_of_both_spins_at_fermi_level_per_eV_per_atom": 0.36, "plasma_energy_eV": 2.1, "root_mean_square_fermi_speed_1e6_m_per_s": 0.29, "coupling_weighted_logarithmic_mean_phonon_energy_meV": 24, "coupling_weighted_root_mean_square_phonon_energy_meV": 26, "lambda_times_mean_square_phonon_energy_meV2": 96, "phonon_energy_below_which_half_of_lambda_lies_meV": 23, "highest_phonon_energy_meV": 60}, "measured": ["Measured: superconducting temperature 0.3 K."], "structure": {"cell": {"a": 5.283, "c": 8.728}, "sites": [["Zr", "4f", "1/3", "2/3", 0.0646], ["Al", "2a", 0, 0, 0], ["Al", "6h", 0.8292, 0.6584, 0.25]], "relaxed_in": "r²SCAN", "starting_structure": "a calculated one from the Materials Project"}, "ground_state": {"method": "r²SCAN", "program": "dft", "energy_above_hull_meV_per_atom": 0, "magnetic_order": "none"}, "notes_on_the_results": {"notes": ["The density of states is averaged over much less than 0.1 eV, and a mean over that range differs from it.", "With an eighth of the points on the mesh for the Fermi surface, λ comes out 13% lower. That is usually mostly the coarser mesh's own error, and no error bar. The density of states on the mesh for the Fermi surface is 3% below the converged one, so λ is probably about as much too low. The figure that is given for the states at the Fermi level is the converged one, and not the mesh's. The phonons' own mesh wasn't refined. At q = (0.5, 0, 0) and q = (0.5, 0, 0.5) in the reciprocal axes of the cell that is given, where a distortion would double the primitive cell, the phonons are merely interpolated, so an instability there could be missed.", "The remaining notes are on the crystal's structure and ground state.", "Learned potentials relaxed some other structures of this formula and put them higher, and DFT didn't calculate them, so one may still be lower."]}, "run_times": {"this_property": ["r²SCAN single point, 2 runs (12 atoms): 6 s (75 k-points) and 15 s (600 k-points) on 4 vCPUs (AMD EPYC).", "r²SCAN relaxation (12 atoms, 245 k-points, 2 steps): 6 s on 16 vCPUs (AMD EPYC).", "r²SCAN DFPT electron–phonon coupling with its ground state, Boltzmann resistivity and Eliashberg equations (12 atoms, 144 k-points, 18-point q-mesh, 3,888-point fine k- and q-mesh): 74 min on 60 vCPUs (Intel Xeon).", "Together these used 74 vCPU-hours."]}}